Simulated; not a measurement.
{"formula": "Y4BiSe3", "space_group": "Cmmm", "property": "relaxed structure and formation energy", "method": {"name": "r²SCAN+rVV10", "program": "dft"}, "notes": ["A learned potential took the relaxation's first steps, and DFT finished it. No distortion of lower symmetry was looked for, except any that an order of spins or orbitals brings, so the crystal may be unstable against one.", "The values with spin–orbit coupling rest on a further run, with no atom moved. All the others leave it out.", "The hull is built from a list of measured and predicted phases of these elements, in the same method. Most of those were relaxed by a learned potential and then loosely by DFT, which in a few left the potential's cell as it was.", "In our tests the cohesive energies of 22 transition metals missed by 0.4 eV per atom on average, and a compound carries its elements' errors in proportion.", "Without spin–orbit coupling, which lowers free atoms of Tl, Pb, Bi and Po, the cohesive energy is too high.", "The states at the Fermi level are averaged over about 0.1 eV.", "A label such as Y1 counts that element's sites, in the structure's order.", "The formation energy is relative to hcp Y (ferromagnetic in r²SCAN+rVV10, unlike the real metal; the moments lower that metal by about 40 meV per Y atom), rhombohedral Bi and trigonal Se."], "values": {"formation_energy_eV_per_atom": -1.793, "energy_above_hull_meV_per_atom": 24, "cohesive_energy_eV_per_atom": 5.3, "band_gap_eV": 0.0, "states_at_fermi_level_per_eV_per_atom": 0.41, "unenhanced_sommerfeld_coefficient_mJ_per_K2_per_mol_of_atoms": 0.96, "density_g_per_cm3": 6.53, "volume_Å3_per_atom": 25.49, "magnetic_order": "none", "formation_energy_with_spin_orbit_eV_per_atom": -1.786, "band_gap_with_spin_orbit_eV": 0.0, "states_at_fermi_level_with_spin_orbit_per_eV_per_atom": 0.41, "dimensions_of_bonding": 3, "is_polar": false, "nearest_neighbours_Å": {"Y–Se": 2.83, "Y–Bi": 3.05}, "neighbours": {"Y1": "4 Se (2 at 2.83 and 2 at 2.95 Å) and 2 Bi at 3.06 Å [YSe₄, with angles of 92, 94 and 174°]", "Y2": "5 Se (1 at 2.83 and 4 at 2.95 Å) and 1 Bi at 3.05 Å", "Bi": "6 Y (2 at 3.05 and 4 at 3.06 Å) [octahedron, angles 85 to 95°]", "Se1": "6 Y at 2.83 Å", "Se2": "6 Y at 2.95 Å"}, "shortest_distances_of_other_pairs_Å": {"Y–Y": 3.85}, "lowest_mixture_of_other_formulas": [{"formula": "YSe", "space_group": "Fm-3m", "share_of_atoms": 0.75, "formation_energy_eV_per_atom": -2.041, "structure_is_from": "the Materials Project"}, {"formula": "YBi", "space_group": "Fm-3m", "share_of_atoms": 0.25, "formation_energy_eV_per_atom": -1.141, "structure_is_from": "the Materials Project"}], "energy_above_that_mixture_meV_per_atom": 24}, "structure": {"cell": {"a": 8.353, "b": 11.767, "c": 4.149}, "sites": [["Y", "4g", 0.2307, 0, 0], ["Y", "4j", 0, 0.2409, 0.5], ["Bi", "2c", 0.5, 0, 0.5], ["Se", "2d", 0, 0, 0.5], ["Se", "4e", 0.25, 0.25, 0]], "relaxed_in": "r²SCAN+rVV10", "before_relaxation": {"source": "a calculated one from the Alexandria database", "space_group": "Cmmm", "cell": {"a": 8.418, "b": 11.847, "c": 4.178}, "sites": [["Y", "4g", 0.2304, 0, 0], ["Y", "4j", 0, 0.2405, 0.5], ["Bi", "2c", 0.5, 0, 0.5], ["Se", "2d", 0, 0, 0.5], ["Se", "4e", 0.25, 0.25, 0]]}}, "notes_on_the_results": {"notes": ["Through its 4 Se, Y1 shares edges with 5 Y, and corners with 10 Y (Y–Se–Y 94 to 180°). Through its 5 Se, Y2 shares edges with 8 Y, and corners with 9 Y (Y–Se–Y 94 to 180°). That count leaves out Bi.", "Another structure of this formula, one built by analogy with a form of Y₄AsSe₃, in space group I4/mmm, lies 23 meV per atom above the crystal.", "No lower state came from starting with parallel spins."], "on_the_method": {"known_error": "On compounds with a large volume per atom in our tests, it missed measured formation enthalpies by 0.06 eV per atom and volumes by 1.7% on average. Its competing phases and elements may have used any of our builds. Put on one zero, their energies agreed within 0.13 meV per atom in nine of ten, but about one magnetic run in fifty ended in another state."}}, "run_times": {"relaxation_and_ground_state": ["The learned potential PET-MAD, first guess at the structure, which DFT may not use (8 atoms): 12 s on 4 vCPUs (AMD EPYC).", "r²SCAN+rVV10 single point, 5 runs (8 atoms): from 7 s (144 k-points, light settings) to 12 s (144 k-points, spin-polarised, light settings) on 4 vCPUs (AMD EPYC), summing to 48 s.", "r²SCAN+rVV10 relaxation (8 atoms, 225 k-points, 5 steps): 9 s on 16 vCPUs (AMD EPYC).", "r²SCAN+rVV10 single point with band energies (8 atoms, 240 k-points, bands at 185 k-points): 11 s on 16 vCPUs (AMD EPYC).", "r²SCAN+rVV10 single point with density of states (8 atoms, 96 k-points, 768-point k-mesh for the density of states): 8 s on 16 vCPUs (AMD EPYC).", "r²SCAN+rVV10+SOC single point with density of states (8 atoms, 96 k-points, 768-point k-mesh for the density of states): 24 s on 16 vCPUs (AMD EPYC).", "Together these used 18 vCPU-minutes."]}}